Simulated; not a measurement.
{"material": "amorphous Si₅₂La₃₅Al₁₃ oxide", "nominal_atomic_percent": {"Al": 4.71, "La": 12.68, "O": 63.77, "Si": 18.84}, "how_its_cells_were_made": "The learned potential PET-MAD-S 1.6 cooled 6 melts of about 101 atoms (starting temperature 3900 to 4200 K) at 85 to 93 K/ps, with its pressure corrected to DFT's, to 45% of their starting temperature, and then to 300 K in a few ps. VASP, in r²SCAN+rVV10 without spin, then relaxed each glass's atoms and volume at 0 K. Springs kept the hot anions from pairing. So fast a quench leaves more disorder than a real glass has, and the composition may really crystallise or unmix.", "cell": "Number 6 of 6. One cell's values scatter about the glass's.", "atoms_in_the_cell": {"Al": 5, "La": 13, "O": 65, "Si": 19}, "structure": {"method": "A learned potential's quench, last relaxed in r²SCAN+rVV10 by our DFT code.", "cubic_cell_side_angstrom": 11.287, "positions_angstrom": {"Al": [[7.36, 11.02, 4.15], [8.85, 8.46, 3.78], [5.31, 11.19, 10.35], [7.1, 2.78, 4.71], [0.53, 8.69, 4.21]], "La": [[10.37, 11.18, 9.7], [5.83, 8.36, 1.58], [2.56, 7.95, 6.44], [3.98, 3.14, 2.76], [2.16, 4.49, 7.96], [6.93, 1.15, 7.72], [10.22, 0.91, 3.74], [1.8, 2.03, 10.94], [2.18, 0.22, 6.48], [8.59, 4.75, 7.35], [9.55, 9.16, 6.84], [8.72, 5.05, 2.67], [5.49, 8.3, 8.71]], "O": [[3.2, 9.69, 8.08], [2.95, 2.11, 4.72], [6.77, 7.97, 10.55], [2.25, 9.08, 1.45], [11.08, 2.89, 5.06], [8.54, 3.81, 0.24], [5.71, 1.55, 9.94], [8.36, 1.24, 0.12], [2.18, 6.73, 0.06], [5.34, 8.31, 5.64], [1.84, 9.1, 10.23], [3.64, 10.12, 5.2], [3.61, 3.13, 9.5], [7.53, 7.42, 4.31], [9.19, 7.41, 11.15], [0.75, 9.27, 5.86], [4.26, 7.19, 2.62], [6.35, 10.82, 5.75], [9.47, 4.94, 5.13], [10.03, 2.93, 7.49], [8.86, 11.01, 8.09], [6.18, 5.8, 5.84], [8.84, 10.09, 0.13], [0.01, 4.8, 3.43], [11.02, 0.65, 6.12], [7.09, 3.9, 3.38], [1.43, 4.4, 10.21], [0.76, 0.04, 0.77], [5.91, 9.96, 3.54], [1.32, 2.4, 7.26], [0.87, 5.12, 6.01], [8.05, 11.27, 2.43], [7.43, 7.77, 7.05], [4.25, 3.89, 6.23], [11.13, 6.48, 10.06], [8.08, 1.33, 4.58], [11.0, 8.89, 1.01], [4.24, 8.37, 11.05], [6.28, 10.77, 0.5], [9.79, 2.58, 2.07], [4.1, 6.18, 7.45], [10.36, 7.78, 4.13], [5.9, 3.98, 10.84], [1.41, 0.15, 9.0], [10.66, 2.17, 10.79], [2.5, 5.27, 2.74], [0.51, 10.14, 3.15], [1.65, 3.08, 1.92], [3.7, 6.03, 4.89], [1.41, 6.97, 8.14], [7.21, 6.24, 1.14], [5.41, 2.21, 4.49], [3.55, 11.13, 10.41], [8.51, 8.51, 2.09], [7.72, 5.6, 9.84], [4.37, 1.33, 6.9], [10.84, 8.94, 8.82], [7.74, 3.15, 9.04], [10.04, 6.82, 7.65], [8.78, 10.0, 4.59], [7.16, 3.15, 6.39], [5.95, 10.39, 8.95], [4.13, 2.36, 0.65], [0.28, 5.29, 1.07], [1.92, 7.62, 3.99]], "Si": [[7.44, 4.03, 10.31], [6.69, 7.36, 5.68], [5.21, 9.88, 5.04], [3.08, 6.62, 3.49], [7.71, 6.76, 10.99], [11.13, 2.22, 6.6], [11.19, 7.33, 8.67], [11.04, 4.56, 5.03], [9.43, 8.7, 0.79], [4.62, 5.45, 6.11], [0.95, 5.74, 10.93], [4.82, 2.79, 10.49], [4.26, 2.31, 5.66], [2.53, 10.33, 9.43], [2.67, 8.28, 0.08], [9.44, 2.45, 0.51], [0.86, 9.95, 1.55], [7.8, 11.19, 0.86], [1.08, 4.55, 2.27]]}}, "density": {"method": "The volume that VASP's r²SCAN+rVV10 gave after the learned potential's quench.", "known_error": "It was 4% from the measured density (root mean square) in 45 oxide glasses and dense films.", "g_per_cm3": 4.06}, "thermal_conductivity": {"method": "Calculated by the harmonic theory of Allen and Feldman, in r²SCAN+rVV10 without spin, by our plane-wave PAW DFT code. That relaxed the cell's atoms again at its volume, to 0.003 eV/Å, and found its force constants by perturbation theory, at 500 eV and Γ. They were interpolated to 4×4×4 wavevectors, with the long-ranged forces of the Born charges. A mode's diffusivity sums its couplings to the others by the heat flux, and we gave that sum's delta function a Gaussian's standard deviation of 1.2 meV, which is four spacings of the lower half of the modes. The modes have Bose–Einstein statistics, and the structure is frozen at every temperature. Anharmonicity, the long free paths of sound waves, any electrons' heat and a film's interfaces are left out.", "known_error": "It usually reads low, and it failed its check on films. For about 55 bulk oxide glasses at room temperature, it gave a median 0.8 of the measured value, and 0.65 to 1.1 for eight in ten. About a quarter of those were measured as diffusivities, which we multiplied by our own heat capacities. For 19 oxide and nitride films the median was 0.8 too, but that range was 0.5 to 1.6, and it predicted the changes between one laboratory's films no better than assuming none. In–Zn and In–Ga–Zn oxides read 0.45 to 0.75, and no oxide of Hf or Zr could be checked. Other temperatures are nearly unchecked, and the cold values can be much lower still, as Si₃N₄'s was at 100 K.", "at_300_k_w_per_m_k": 0.64, "along_x_y_and_z_at_300_k_w_per_m_k": [0.669, 0.683, 0.568], "by_temperature_w_per_m_k": {"100 K": 0.345, "150 K": 0.461, "200 K": 0.541, "250 K": 0.598, "300 K": 0.64, "400 K": 0.697, "500 K": 0.731, "600 K": 0.753}}, "dielectric_response": {"method": "Perturbation theory in r²SCAN+rVV10 by our DFT code, on a shifted 2×2×2 mesh, with the ions' part from the harmonic modes at Γ. One soft mode can dominate that part in a cell.", "known_error": "These weren't themselves checked against measurements. In 356 oxide cells both constants were a median 2% above those of a method in VASP, whose static constant erred by about 25% against measured oxides. That one was 1.6 to 1.8 times too high for five of nine films with much La or Zr, and only 0.4 to 0.6 of the four highest measured constants, those of Nb₂O₅, SrTa₂O₆, LaLuO₃ and a bismuth borate.", "electronic_dielectric_constant": 3.0, "static_dielectric_constant": 11.3, "mean_born_charges_e": {"Al": 2.67, "La": 3.96, "O": -1.94, "Si": 3.21}}, "run_times": ["r²SCAN+rVV10 relaxation, perturbation theory with a field and Allen–Feldman sums in our DFT code (102 atoms): 602 s on 16 vCPUs (AMD EPYC)."]}